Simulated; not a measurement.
{"material": "HfO2 with Bi on 6.25% of the cation sites and compensating vacancies on 1.56% of the O sites, stress-free", "series": ["HfO2 with 2 X on cation sites and 1 anion vacancy, in a cell of 32 formula units, stress-free: the element X changes", "Fluorite oxides with 2 Bi on cation sites and 1 anion vacancy, in a cell of 32 formula units, stress-free: the host changes", "HfO2 with 2n Bi on cation sites and n anion vacancies, in a cell of 32 formula units, stress-free: the number n changes"], "method": "Plane-wave PAW DFT in our DFT code, with static nuclei, in a neutral periodic cell of 32 formula units, Hf30Bi2O63. Structures were searched with the learned potential PET-MAD, which also proposed the steps, and relaxed on r²SCAN+rVV10's forces at the k-point (¼, ¼, ¼). Values in r²SCAN, PBEsol and LDA are each relaxed again in that functional, on its own lattice, and HSE06's are single points on the r²SCAN+rVV10 structures. Energies, gaps and charges are taken on four k-points that include Γ, after a search for lower electronic states, which also tries spin in the main method, and in the others if the gap is narrow. A gap is between the last filled and the first empty level there, a defect's included. The smooth cutoff is centred at 570 eV, or 510 eV in HSE06. The cell's edges are free and its angles held, but for the monoclinic phase's own. The polar phase's long axis is a, its polar and spacer layers alternate along b, and its polar axis is c. Space groups are those of the pure oxides. Each phase was tested for a plateau by relaxing its atoms further, towards 0.001 eV/Å, and then its cell if they moved, and any fall of over 0.5 meV per formula unit was kept. The cations are in one fixed quasi-random arrangement. Coordinations are Hoppe's effective ones, with their weighted bond lengths. PET-MAD tried each compensating vacancy or guest anion on each site in turn, separately in each stress-free phase. The search for the tetragonal phase leans against forms in which Hf and Zr lose their eighth bond, and of two searches for a sevenfold phase, one that keeps it whole is preferred to one that half collapses. Two cells' levels are lined up by the mean electrostatic potential at their O atoms. There is no vibrational, surface or interface energy.", "known_errors": ["The checks against measurements give mean differences, for r²SCAN+rVV10 unless another method is named. Our marks were set beforehand. A value's is in brackets, and changes between compositions or stresses have to be within 50% of their size, with 80% going the right way.", "The polar phase's lattice constants, against measured ones of HfO2 with Ce, Y or Zr and of ZrO2: 0.6% off on 16 values (mark 1%). This met our marks.", "The HSE06 gap, against a film of Hf0.5Zr0.5O2: 6% too high on 1 value (mark 10%). This met our marks.", "The tetragonal phase's energy over the monoclinic's at 0 K, against the heats of that change in hot HfO2 and ZrO2: 28% too high on 2 values (mark 30%); the change is 98% off. This missed our marks.", "Whether the dopants with which one lab found a high remanent polarisation (Y, La, Sr, Ba, Nd, Sm and Er) favour polar over monoclinic HfO2, at 6.25%, more than those with a low one (Al, Ga, In, Mg, Co and Ni): 42 of 42 pairs go the right way. This met our marks. The order within either group wasn't tested.", "Which way HfO2's phases move with more Y, Sr, Ba, Mg or Ce, against experiment: 5 of 6 go the right way. This met our marks. The wrong one is Mg's.", "Other dopants weren't checked, nor the effects of vacancies or strain.", "VASP's r²SCAN+rVV10 differs by 6% on 23 energies (of 36 meV per formula unit on average).", "In undoped crystals, on 33 energies (of 47 meV per formula unit on average), the differences from the RPA are 6% for r²SCAN+rVV10, 33% for r²SCAN, 13% for PBEsol, 35% for LDA and 50% for HSE06.", "A doped cell's stress-free phases are searched twice, the second time harder. So a lower form may remain.", "Another quasi-random arrangement of the dopants changed 84 energies between phases by 24% on average, and 28 meV per formula unit at most."], "doubts": ["Some of these results are doubtful; see the notes after them."], "energy_over_the_polar_phase_meV_per_formula_unit": {"monoclinic (P2₁/c)": {"r²SCAN+rVV10": -24.3, "r²SCAN": -40.0, "PBEsol": -40.3, "LDA": -29.7, "HSE06": -47.6, "methods_agree_on_the_sign": "yes"}, "antipolar orthorhombic (Pbca)": {"r²SCAN+rVV10": -12.7, "r²SCAN": -8.6, "PBEsol": -10.3, "LDA": -12.6, "HSE06": -5.7, "methods_agree_on_the_sign": "yes"}, "tetragonal (P4₂/nmc)": {"r²SCAN+rVV10": 43.7, "r²SCAN": 44.8, "PBEsol": 38.2, "LDA": 33.9, "HSE06": 41.0, "methods_agree_on_the_sign": "yes"}, "non-polar orthorhombic (Pbcn)": {"r²SCAN+rVV10": 62.2, "r²SCAN": 24.4, "PBEsol": 59.1, "HSE06": 6.3, "methods_agree_on_the_sign": "yes among these, but there is no value in LDA"}}, "lowest_of_these": {"r²SCAN+rVV10": "monoclinic", "r²SCAN": "monoclinic", "PBEsol": "monoclinic", "LDA": "monoclinic", "HSE06": "monoclinic"}, "r²SCAN+rVV10_over_the_polar_phase_in_two_other_quasi_random_arrangements_searched_once_meV_per_formula_unit": [{"monoclinic": -20.5, "antipolar": 0.1, "tetragonal": 48.6, "Pbcn": 40.9}, {"monoclinic": -24.2, "antipolar": -14.7, "tetragonal": 38.9, "Pbcn": 53.1}], "changes": {"from": "HfO2, stress-free", "the monoclinic (P2₁/c) phase's energy over the polar phase's, in meV per formula unit": {"r²SCAN+rVV10": 19.9, "r²SCAN": 21.7, "PBEsol": 20.5, "LDA": 19.9, "HSE06": 21.7, "methods_agree_on_the_sign": "yes"}, "the antipolar orthorhombic (Pbca) phase's energy over the polar phase's, in meV per formula unit": {"r²SCAN+rVV10": 7.1, "r²SCAN": 7.4, "PBEsol": 6.4, "LDA": 6.0, "HSE06": 7.7, "methods_agree_on_the_sign": "yes"}, "the tetragonal (P4₂/nmc) phase's energy over the polar phase's, in meV per formula unit": {"r²SCAN+rVV10": -37.6, "r²SCAN": -37.9, "PBEsol": -37.1, "LDA": -34.4, "HSE06": -36.2, "methods_agree_on_the_sign": "yes"}, "the non-polar orthorhombic (Pbcn) phase's energy over the polar phase's, in meV per formula unit": {"r²SCAN+rVV10": -3.7, "r²SCAN": 4.0, "PBEsol": -3.5, "HSE06": 10.4, "methods_agree_on_the_sign": "no among these, but there is no value in LDA"}, "the polar phase's gap, in eV": {"r²SCAN+rVV10": -2.05, "r²SCAN": -1.94, "PBEsol": -1.79, "LDA": -1.86, "HSE06": -2.45, "methods_agree_on_the_sign": "yes"}, "the polar phase's last filled and first empty levels, in eV": {"HSE06": [1.14, -1.32]}}, "phases": {"polar orthorhombic (Pca2₁)": {"search": "PET-MAD relaxed 91 starts, of which 90 kept this phase, and r²SCAN+rVV10 refined 4.", "r²SCAN+rVV10": {"a_b_c_A": [5.265, 5.034, 5.077], "volume_per_cation_site_A3": 33.64, "by_element": {"Bi": {"coordination": 6.1, "bond_A": 2.302, "bader_charge_e": 1.99}, "Hf": {"coordination": 6.7, "bond_A": 2.13, "bader_charge_e": 2.73}, "O": {"coordination": 3.4, "bond_A": 2.134, "bader_charge_e": -1.36}}, "mean_anion_shifts_from_fluorite_A": {"tetragonal_along_a": 0.353, "polar_along_c": 0.275, "antipolar_along_c": 0.283}, "rms_shift_from_the_pure_phase_A": 0.1}, "r²SCAN": {"a_b_c_A": [5.282, 5.047, 5.093]}, "PBEsol": {"a_b_c_A": [5.262, 5.035, 5.076]}, "LDA": {"a_b_c_A": [5.214, 4.994, 5.032]}, "gap_eV": {"r²SCAN+rVV10": 2.93, "r²SCAN": 3.04, "PBEsol": 2.59, "LDA": 2.51, "HSE06": 3.69}, "lowest_sites_found": [{"what": "anion vacancy", "bonded_sites": ["Bi", "Hf", "Hf"], "nearest_dopant_A": 2.0}]}, "monoclinic (P2₁/c)": {"search": "PET-MAD relaxed 91 starts, of which 91 kept this phase, and r²SCAN+rVV10 refined 13.", "r²SCAN+rVV10": {"a_b_c_A": [5.269, 5.103, 5.221], "angles_deg": [90.0, 90.0, 98.9], "volume_per_cation_site_A3": 34.68, "by_element": {"Bi": {"coordination": 5.9, "bond_A": 2.286, "bader_charge_e": 1.99}, "Hf": {"coordination": 6.7, "bond_A": 2.127, "bader_charge_e": 2.72}, "O": {"coordination": 3.4, "bond_A": 2.132, "bader_charge_e": -1.36}}}, "r²SCAN": {"a_b_c_A": [5.309, 5.13, 5.22], "angles_deg": [90.0, 90.0, 99.2]}, "PBEsol": {"a_b_c_A": [5.287, 5.113, 5.213], "angles_deg": [90.0, 90.0, 99.3]}, "LDA": {"a_b_c_A": [5.227, 5.063, 5.177], "angles_deg": [90.0, 90.0, 99.2]}, "gap_eV": {"r²SCAN+rVV10": 2.82, "r²SCAN": 2.89, "PBEsol": 2.47, "LDA": 2.4, "HSE06": 3.58}, "last_filled_and_first_empty_levels'_shifts_from_the_polar_phase_eV": {"HSE06": [0.07, -0.03]}, "lowest_sites_found": [{"what": "anion vacancy", "bonded_sites": ["Bi", "Hf", "Hf"], "nearest_dopant_A": 2.1}]}, "antipolar orthorhombic (Pbca)": {"search": "PET-MAD relaxed 91 starts, of which 91 kept this phase, and r²SCAN+rVV10 refined 2.", "r²SCAN+rVV10": {"a_b_c_A": [5.248, 5.006, 5.083], "volume_per_cation_site_A3": 33.38, "by_element": {"Bi": {"coordination": 6.2, "bond_A": 2.308, "bader_charge_e": 1.99}, "Hf": {"coordination": 6.8, "bond_A": 2.133, "bader_charge_e": 2.73}, "O": {"coordination": 3.4, "bond_A": 2.137, "bader_charge_e": -1.36}}}, "r²SCAN": {"a_b_c_A": [5.259, 5.022, 5.099]}, "PBEsol": {"a_b_c_A": [5.247, 5.007, 5.082]}, "LDA": {"a_b_c_A": [5.205, 4.964, 5.036]}, "gap_eV": {"r²SCAN+rVV10": 2.86, "r²SCAN": 2.95, "PBEsol": 2.51, "LDA": 2.45, "HSE06": 3.61}, "last_filled_and_first_empty_levels'_shifts_from_the_polar_phase_eV": {"HSE06": [0.04, -0.03]}, "lowest_sites_found": [{"what": "anion vacancy", "bonded_sites": ["Bi", "Hf", "Hf"], "nearest_dopant_A": 2.0}]}, "tetragonal (P4₂/nmc)": {"search": "PET-MAD relaxed 123 starts, of which 88 kept this phase, and r²SCAN+rVV10 refined 18.", "r²SCAN+rVV10": {"a_b_c_A": [5.168, 5.101, 5.091], "volume_per_cation_site_A3": 33.55, "by_element": {"Bi": {"coordination": 6.5, "bond_A": 2.334, "bader_charge_e": 2.01}, "Hf": {"coordination": 6.6, "bond_A": 2.133, "bader_charge_e": 2.73}, "O": {"coordination": 3.4, "bond_A": 2.141, "bader_charge_e": -1.36}}, "rms_shift_from_the_pure_phase_A": 0.36, "share_of_Hf_and_Zr_with_eight_bonds_of_those_that_vacancies_allow": 0.38}, "r²SCAN": {"a_b_c_A": [5.191, 5.112, 5.104]}, "PBEsol": {"a_b_c_A": [5.163, 5.099, 5.09]}, "LDA": {"a_b_c_A": [5.108, 5.057, 5.048]}, "gap_eV": {"r²SCAN+rVV10": 3.8, "r²SCAN": 3.86, "PBEsol": 3.35, "LDA": 3.31, "HSE06": 4.63}, "last_filled_and_first_empty_levels'_shifts_from_the_polar_phase_eV": {"HSE06": [-0.34, 0.61]}, "lowest_sites_found": [{"what": "anion vacancy", "bonded_sites": ["Bi", "Hf", "Hf", "Hf"], "nearest_dopant_A": 2.1}]}, "non-polar orthorhombic (Pbcn)": {"search": "PET-MAD relaxed 91 starts, of which 91 kept this phase, and r²SCAN+rVV10 refined 4.", "r²SCAN+rVV10": {"a_b_c_A": [5.635, 4.966, 5.192], "volume_per_cation_site_A3": 36.32, "by_element": {"Bi": {"coordination": 5.4, "bond_A": 2.283, "bader_charge_e": 1.99}, "Hf": {"coordination": 5.8, "bond_A": 2.083, "bader_charge_e": 2.73}, "O": {"coordination": 2.9, "bond_A": 2.089, "bader_charge_e": -1.36}}}, "r²SCAN": {"a_b_c_A": [5.697, 4.955, 5.225]}, "PBEsol": {"a_b_c_A": [5.632, 4.97, 5.188]}, "gap_eV": {"r²SCAN+rVV10": 3.4, "r²SCAN": 3.35, "PBEsol": 3.06, "HSE06": 4.2}, "last_filled_and_first_empty_levels'_shifts_from_the_polar_phase_eV": {"HSE06": [-0.29, 0.23]}, "lowest_sites_found": [{"what": "anion vacancy", "bonded_sites": ["Bi", "Hf", "Hf"], "nearest_dopant_A": 2.0}]}}, "r²SCAN+rVV10_structure_of_the_polar_phase": {"cell_A": [[10.529, 0.0, 0.0], [0.0, 10.068, 0.0], [0.0, 0.0, 10.154]], "fractional_positions": {"Bi": "0.0123 0.9997 0.0038; 0.2362 0.4976 0.2530", "Hf": "0.0163 0.0090 0.4991; 0.9801 0.2442 0.2519; 0.9808 0.2425 0.7515; 0.0138 0.5115 0.9988; 0.0143 0.5083 0.5028; 0.9838 0.7398 0.2502; 0.9831 0.7388 0.7464; 0.2355 0.0163 0.2539; 0.2337 0.0066 0.7459; 0.2614 0.2361 0.9828; 0.2660 0.2384 0.5056; 0.2324 0.5099 0.7495; 0.2691 0.7420 0.9985; 0.2670 0.7439 0.5001; 0.5154 0.0099 0.0021; 0.5182 0.0063 0.5031; 0.5003 0.2377 0.2594; 0.4848 0.2423 0.7521; 0.5148 0.5119 0.9966; 0.5147 0.5119 0.4972; 0.4855 0.7467 0.2486; 0.4832 0.7418 0.7487; 0.7381 0.0087 0.2495; 0.7328 0.0089 0.7510; 0.7636 0.2451 0.0008; 0.7679 0.2419 0.5027; 0.7321 0.5124 0.2502; 0.7313 0.5090 0.7475; 0.7648 0.7383 0.9964; 0.7665 0.7426 0.5001", "O": "0.1456 0.1656 0.1335; 0.1162 0.1490 0.3766; 0.1319 0.1425 0.6220; 0.1276 0.1566 0.8628; 0.0493 0.4154 0.1825; 0.1792 0.4073 0.4493; 0.0627 0.4137 0.6874; 0.1866 0.4158 0.9413; 0.1301 0.6550 0.1212; 0.1188 0.6405 0.3731; 0.1332 0.6453 0.6223; 0.1165 0.6428 0.8709; 0.0707 0.9140 0.2036; 0.1885 0.9158 0.4361; 0.0656 0.9092 0.6805; 0.1940 0.9061 0.9198; 0.3854 0.1379 0.1263; 0.3715 0.1081 0.3758; 0.3858 0.1070 0.6252; 0.3688 0.1004 0.8737; 0.4245 0.3471 0.4194; 0.3140 0.3368 0.6860; 0.4287 0.3431 0.9310; 0.3936 0.6223 0.1168; 0.3712 0.6157 0.3759; 0.3816 0.6037 0.6240; 0.3666 0.6066 0.8715; 0.3224 0.8561 0.1724; 0.4343 0.8441 0.4290; 0.3195 0.8400 0.6764; 0.4393 0.8408 0.9268; 0.6350 0.1455 0.1279; 0.6212 0.1428 0.3796; 0.6345 0.1458 0.6279; 0.6111 0.1451 0.8787; 0.5499 0.4122 0.1783; 0.6769 0.4065 0.4258; 0.5637 0.4095 0.6762; 0.6792 0.4104 0.9269; 0.6353 0.6444 0.1248; 0.6169 0.6469 0.3742; 0.6317 0.6446 0.6227; 0.6170 0.6463 0.8726; 0.5683 0.9156 0.1818; 0.6853 0.9100 0.4300; 0.5667 0.9099 0.6794; 0.6845 0.9136 0.9329; 0.8748 0.1164 0.1335; 0.8673 0.1046 0.3788; 0.8843 0.1057 0.6249; 0.8544 0.1183 0.8682; 0.8072 0.3446 0.1818; 0.9302 0.3416 0.4315; 0.8158 0.3430 0.6775; 0.9342 0.3395 0.9336; 0.8808 0.6081 0.1228; 0.8654 0.6054 0.3732; 0.8809 0.6054 0.6231; 0.8641 0.5971 0.8720; 0.8216 0.8444 0.1748; 0.9360 0.8359 0.4332; 0.8149 0.8404 0.6794; 0.9292 0.8219 0.9235"}}, "notes_on_the_results": {"doubts": ["The cell that is listed as tetragonal is so only on average. It has distorted with the cell's own period, and only 38% of the Hf and Zr that could have eight bonds keep them. An undistorted tetragonal phase would lie higher.", "In LDA, the Pbcn phase relaxed to a structure nearer to the polar phase. It ended 0.10 Å rms from the pure polar phase, with 0 atoms over 0.7 Å from its sites, and 5% of the way to another variant of it."]}, "run_times": ["one phase's search with PET-MAD, and its r²SCAN+rVV10 relaxations in our DFT code, 20 runs (95 atoms): 265 to 3,467 s each on 8 vCPUs (AMD EPYC, Intel Xeon).", "tighter r²SCAN+rVV10 relaxations of the phases in our DFT code, 16 runs (95 atoms): 67 to 869 s each on 8 vCPUs (AMD EPYC, Intel Xeon).", "r²SCAN+rVV10 single points in our DFT code, with a search for lower electronic states and Bader charges (95 atoms): 3,731 s on 16 vCPUs (Intel Xeon).", "the phases, bands and saddle relaxed again in r²SCAN, in our DFT code, with steps from PET-MAD (95 atoms): 1,411 s on 8 vCPUs (AMD EPYC).", "tighter r²SCAN relaxations of the phases in our DFT code (95 atoms): 525 s on 8 vCPUs (Intel Xeon).", "r²SCAN single points in our DFT code, with a search for lower electronic states (95 atoms): 350 s on 16 vCPUs (AMD EPYC 9R45).", "the phases, bands and saddle relaxed again in PBEsol, in our DFT code, with steps from PET-MAD (95 atoms): 4,311 s on 8 vCPUs (Intel Xeon).", "tighter PBEsol relaxations of the phases in our DFT code (95 atoms): 374 s on 8 vCPUs (Intel Xeon).", "PBEsol single points in our DFT code, with a search for lower electronic states (95 atoms): 94 s on 16 vCPUs (AMD EPYC).", "the phases, bands and saddle relaxed again in LDA, in our DFT code, with steps from PET-MAD (95 atoms): 1,634 s on 8 vCPUs (AMD EPYC).", "tighter LDA relaxations of the phases in our DFT code (95 atoms): 740 s on 8 vCPUs (Intel Xeon).", "LDA single points in our DFT code, with a search for lower electronic states (95 atoms): 83 s on 16 vCPUs (AMD EPYC).", "HSE06 single points in our DFT code, with a search for lower electronic states, 2 runs (95 atoms): 82 to 103 s each on one H100.", "r²SCAN+rVV10 single points in our DFT code, with a search for lower electronic states, 2 runs (95 atoms): 220 to 593 s each on 16 vCPUs (AMD EPYC, Intel Xeon)."]}